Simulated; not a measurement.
{"formula": "Sc4RhPd2", "space_group": "Cmmm", "property": "Bader charges", "method": {"name": "r²SCAN, with Bader's analysis of the density", "program": "our DFT code", "known_error": "In our tests on over 100 crystals, our DFT code's and VASP's mean charges of an element differed by 0.01 e in the median, and by about 0.3 e at most, in perchlorates, where our DFT code's match a calculation with all the electrons."}, "notes": ["A Bader charge is not an oxidation state: in a salt it's usually smaller, and in an alloy it also counts how the atoms share the space.", "Our own script averages the atoms' charges, and gives any maximum of the density on a bond between two like atoms of a non-metal or metalloid to those atoms.", "Electrons between the atoms, as in an electride, count as an atom's unless the density has a maximum there."], "structure": {"cell": {"a": 6.517, "b": 9.197, "c": 4.536}, "sites": [["Sc", "4e", 0.25, 0.25, 0], ["Sc", "4h", 0.253, 0, 0.5], ["Rh", "2a", 0, 0, 0], ["Pd", "4j", 0, 0.2435, 0.5]], "relaxed_in": "r²SCAN", "starting_structure": "a calculated one from the Alexandria database"}, "values": {"mean_charges_e": {"Sc": 1.51, "Rh": -2.16, "Pd": -1.93}, "mean_basin_volumes_Å3": {"Sc": 12.1, "Rh": 30.0, "Pd": 28.7}}, "ground_state": {"method": "r²SCAN", "program": "our DFT code", "energy_above_hull_meV_per_atom": 62, "magnetic_order": "none"}, "run_times": {"this_property": ["Our DFT code, r²SCAN single point with Bader charges (7 atoms, 672 k-points): 24 s on 4 vCPUs (Intel Xeon)."]}}